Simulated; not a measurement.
{"formula": "ScNiCuSi2", "space_group": "I-4m2", "property": "surface energy and work function", "of": {"face": "(0 0 1)", "terminations": ["half a plane of Sc, with Si at 1.15 Å beneath it as cut", "half a plane of Sc, with Si at 1.15 Å beneath it as cut"]}, "method": {"name": "r²SCAN on a slab", "program": "dft", "known_error": "In our r²SCAN tests, work functions were 0.2 eV too low on average and up to 0.7 (37 faces of 16 crystals), and five elements' mean surface energies within 21% of measurement; compounds' are untested."}, "notes": ["The slab has no spin, so any moment that Ni would take up at the face is left out.", "The surface stress is rough: in our test on one face of a metal, it went from 0.8 to 1.9 N/m with the mesh and the thickness.", "The cut leaves half of one plane on each side, and a face that ends in a whole plane can have very different values.", "The cut breaks 27.9 Sc–Si (2.91 Å), 13.9 Sc–Cu (3.10 Å), 13.9 Sc–Ni (3.10 Å) and 7.0 Si–Si (2.30 Å) bonds per nm², for the two new faces together.", "The slab's two sides end in the same planes, but their atoms may lie differently, so its energy and stress are their means, and any pair of numbers has one for each.", "The slab is bare and stoichiometric. A learned potential (PET-OMat) chose its cut and starting positions, from which r²SCAN relaxed it, with its middle held. A reconstruction may have been missed, and no other thickness was tried."], "values": {"mean_surface_energy_J_per_m2": 2.0, "work_function_eV": [3.6, 3.45], "mean_tensile_surface_stress_averaged_over_directions_N_per_m": 0.6, "outer_atoms_move_out_from_slab_middle_A": [{"Sc": -0.43}, {"Sc": -0.41}]}, "structure": {"cell": {"a": 3.789, "c": 9.799}, "sites": [["Sc", "2a", 0, 0, 0], ["Ni", "2c", 0, 0.5, 0.25], ["Cu", "2d", 0, 0.5, 0.75], ["Si", "4e", 0, 0, 0.3829]], "relaxed_in": "r²SCAN", "starting_structure": "a calculated one from the Alexandria database", "slab": {"atoms": 30, "thickness_A": 14.7, "surface_cell": {"a": 3.79, "b": 7.58, "gamma": 90.0}}}, "ground_state": {"method": "r²SCAN", "program": "dft", "energy_above_hull_meV_per_atom": 3, "magnetic_order": "none"}, "notes_on_the_results": {"notes": ["Another cut of this face gives 1.96 J/m², as the mean of its two sides.", "Another cut of this face gives 2.11 J/m²."]}, "run_times": {"this_property": ["The learned potential PET-OMat, first guess at the structure, which DFT may not use (5 atoms): 6 s on 4 vCPUs (Intel Xeon).", "The learned potential PET-OMat, screening and relaxations of candidate slabs, 3 runs (at most 112 atoms): from 25 s (1 face) to 2.7 min (13 faces) on 16 vCPUs (AMD EPYC), summing to 3.6 min.", "r²SCAN relaxation in a fixed cell, 6 runs (cell with vacuum): from 18 s (15 atoms, 100 k-points, 4 steps) to 2.5 min (40 atoms, 40 k-points, 5 steps) on 16 vCPUs (Intel Xeon), summing to 6.2 min.", "r²SCAN single point, 9 runs: from 26 s (10 atoms, 1,694 k-points) to 1.9 min (30 atoms, 105 k-points, cell with vacuum) on 16 vCPUs (Intel Xeon), summing to 10 min.", "r²SCAN single point, 3 runs (5 atoms): from 97 s (4,275 k-points) to 2.0 min (2,835 k-points) on 4 vCPUs (Intel Xeon), summing to 5.2 min.", "Together these used 5.7 vCPU-hours.", "These runs were for 6 cuts of its faces together."]}}